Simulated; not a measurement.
{"formula": "MnCo2Zn2", "space_group": "R-3m", "property": "magnetic ground state among collinear orders", "method": {"name": "r²SCAN", "program": "dft", "known_error": "On metals of V to Ni other than oxides and halides in our tests, it told rightly whether a magnet has a net moment or is an antiferromagnet in 82 of 96, made strong magnets' net moments 14% too large on average, and gave moments to 13 of 22 that have no magnetic order. Its competing phases and elements may have used any of our builds. Put on one zero, their energies agreed within 0.13 meV per atom in nine of ten, but about one magnetic run in fifty ended in another state."}, "notes": ["The moments are spins alone, and a site's is that within a sphere whose radius is about 0.4 of its atom's shortest bond.", "Moments that are too large can reverse the polarisation's sign, as they do in iron.", "r²SCAN puts the magnetic metals Cr, Fe and Co too low in energy beside many of their compounds, so one that has been made can seem unstable, most of all where that element is among its competing phases.", "In our tests r²SCAN made most magnetic metals' net moments too large, a few by over half. A weak moment can be several times too large, and even a large one may not be real."], "caution": "Some of these results are doubtful; see the notes after them.", "structure": {"cell": {"a": 4.097, "c": 12.625}, "sites": [["Mn", "3a", 0, 0, 0], ["Co", "6c", 0, 0, 0.4041], ["Zn", "6c", 0, 0, 0.208]], "relaxed_in": "r²SCAN", "starting_structure": "a calculated one from the Alexandria database"}, "values": {"magnetic_order": "ferromagnetic", "kind_of_order_is_decided_in_this_method": true, "net_moment_μB_per_formula_unit": 6.12, "magnetisation_T": 1.17, "site_moments_μB": {"Mn": 3.39, "Co": 1.54, "Zn": -0.05}, "spin_polarisation_at_fermi_level_percent": -23, "list_of_orders": [{"order": "parallel spins", "energy_meV_per_magnetic_atom": 0}, {"order": "spins opposed in all of the Co–Co pairs at 2.42 Å, none of the Co–Mn pairs at 2.53 Å and none of the Co–Co pairs at 2.97 Å", "energy_meV_per_magnetic_atom": 67}, {"order": "spins opposed in none of the Co–Co pairs at 2.42 Å, 1/3 of the Co–Mn pairs at 2.53 Å and 1/3 of the Co–Co pairs at 2.97 Å", "energy_meV_per_magnetic_atom": 77}]}, "ground_state": {"method": "r²SCAN", "program": "dft", "energy_above_hull_meV_per_atom": 52}, "notes_on_the_results": {"notes": ["By their coarse meshes of k-points, the list's energies can be several meV off.", "The polarisation is averaged over about 0.1 eV, and is negative since it favours the minority spin.", "This is the lowest state found from ten collinear starts. The list's distances and energies, per Mn or Co atom, are from rougher runs with fewer k-points, on the structure relaxed from parallel spins. With the two compared states relaxed and with the full k-points, the best other state lies 69 meV per Mn or Co atom higher. The list leaves out further states, from +78 up."]}}